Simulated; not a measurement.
{"formula": "CaGaSb", "space_group": "Pnma", "property": "spin–orbit splittings at the band edges", "method": {"name": "r²SCAN with spin–orbit coupling", "program": "dft", "known_error": "In our tests on 11 semiconductors with no atom heavier than tellurium, r²SCAN's split-off energies were typically 5% under the measured ones (in Carrier and Wei, arXiv:cond-mat/0403409), while its gaps are usually too narrow, and its spin splittings have had only one test against measurement (Sakano et al., arXiv:1205.3005)."}, "notes": ["The bands, and so the gap, were made self-consistent with spin–orbit coupling, with no atom moved.", "The crystal has an inversion, which with time reversal keeps every level twofold, so no band's spins are split.", "Coordinates of k are in the reciprocal axes of the conventional cell."], "caution": "The crystal's structure or ground state is in some doubt; see the notes after the results.", "structure": {"cell": {"a": 11.634, "b": 4.244, "c": 6.723}, "sites": [["Ca", "4c", 0.0723, 0.25, 0.254], ["Ga", "4c", 0.1296, 0.25, 0.705], ["Sb", "4c", 0.3213, 0.25, 0.4513]], "relaxed_in": "r²SCAN+rVV10", "starting_structure": "a calculated one from the Alexandria database"}, "values": {"r²SCAN_gap_without_the_coupling_eV": 0.35, "r²SCAN_gap_with_the_coupling_eV": 0.33, "valence_top_at": "near k = (0, 0.06, 0.25)", "conduction_bottom_at": "near k = (0, 0.5, 0.17)", "valence_spin_splitting_meV": 0, "valence_spin_splitting_coefficient_α_eV_Å": 0, "conduction_spin_splitting_meV": 0, "conduction_spin_splitting_coefficient_α_eV_Å": 0}, "ground_state": {"method": "r²SCAN+rVV10", "program": "dft", "energy_above_hull_meV_per_atom": 124, "magnetic_order": "none"}, "notes_on_the_results": {"notes": ["Without the coupling, neither edge is a threefold level that lies clear of the other bands, so no split-off energy is given.", "The remaining notes are on the crystal's structure and ground state.", "The crystal lies 124 meV per atom above another structure of this formula, one from Alexandria in space group Cmcm.", "In r²SCAN+rVV10, a gap as narrow as this crystal's is often half the real one, or less."]}, "run_times": {"this_property": ["r²SCAN single point, 2 runs (12 atoms): 7 s (30 k-points) and 13 s (120 k-points) on 4 vCPUs (AMD EPYC).", "r²SCAN single point with band energies (12 atoms, 72 k-points, bands at 95 k-points): 25 s on 16 vCPUs (Intel Xeon).", "r²SCAN single point with band energies, 5 runs (12 atoms, 72 k-points): from 10 s (bands at 10 k-points) to 16 s (bands at 41 k-points) on 4 vCPUs (AMD EPYC), summing to 63 s.", "r²SCAN+SOC single point with band energies (12 atoms, 48 k-points, with a search for the band edges over many further k-points): 14 s on 16 vCPUs (AMD EPYC).", "Together these used 16 vCPU-minutes."]}}